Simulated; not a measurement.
{"formula": "SrSO4", "space_group": "Pnma", "property": "the electronic and static permittivities, Born charges and optical vibrations at Γ", "method": {"name": "the dielectric response, starting from the crystal as relaxed in PBEsol", "program": "our DFT code", "run_in": "PBEsol", "as_run": ["Our DFT code calculated the response to a field and the vibrations at Γ by perturbation theory in PBEsol, for the relaxed crystal."], "by_quantity": ["birefringence: PBEsol, of the electrons alone, at long wavelengths; in size", "refractive index: PBEsol, of the electrons alone, at long wavelengths"], "in_general": "Perturbation theory gives the electronic permittivity and, except in most magnets, the Born charges. Where it can't take the ground state's functional, another stands in. Harmonic vibrations give the ions' part. Against measurements, r²SCAN's electronic permittivity was typically 5% off (HSE06's 2%), at worst 31% high or 66% low, and the top frequency 3%. Across 120 crystals, r²SCAN's static permittivity was typically 4% off below 20, and 21% above. Our DFT code gives the electrons' response and force constants. A repeat uses VASP. Our own scripts take slopes where runs give only forces or Berry phases, impose symmetry and sum rules, find the modes, and apply Gonze and Lee's formulas."}, "notes": ["Our DFT code calculated the response to a field and the vibrations at Γ by perturbation theory in PBEsol, for the relaxed crystal."], "caution": "Some of these results are doubtful; see the notes after them.", "structure": {"cell": {"a": 8.327, "b": 5.339, "c": 6.858}, "sites": [["Sr", "4c", 0.1841, 0.25, 0.1571], ["S", "4c", 0.0625, 0.25, 0.6838], ["O", "4c", 0.1958, 0.25, 0.5402], ["O", "4c", 0.4035, 0.25, 0.9099], ["O", "8d", 0.0781, 0.0231, 0.8112]], "relaxed_in": "PBEsol", "starting_structure": "a measured one from the Crystallography Open Database"}, "values": {"electronic_permittivity": 2.87, "static_permittivity": null, "refractive_index": 1.693, "birefringence": 0.013, "lowest_optical_vibration_at_Γ_in_cm⁻¹": -35, "highest_vibration_at_Γ_without_the_longitudinal_shift_in_cm⁻¹": 1219, "highest_vibration_at_Γ_with_the_longitudinal_shift_in_cm⁻¹": 1237}, "notes_on_the_results": {"notes": ["Electronic permittivity ε∞, with the ions held: 2.90 along a, 2.85 along b and 2.85 along c, with a mean of 2.87. Well below the gap and above the vibrations, the mean gives a refractive index of 1.693, and the birefringence is 0.013.", "Born charges in e, as means over directions: Sr +2.68 (principal values +2.46, +2.58 and +2.99), S +3.46, O1 −1.50 (principal values −2.22, −1.17 and −1.10), O2 −1.50 (principal values −2.50, −1.03 and −0.97), O3 −1.57 (principal values −2.29, −1.25 and −1.17).", "The static permittivity is too unsure to count as a result. A vibration at Γ is imaginary, at 35i cm⁻¹, so in PBEsol the crystal would distort, unless zero-point motion or heat holds it. The ions' response holds only at a minimum. Moving the atoms along the vibration at 35i cm⁻¹ would lower the space group to P2_1/c. As calculated, the static permittivity would be 8.78 along a, 156 along b and 9.90 along c, with a mean of 58.1.", "Optical vibrations at Γ, without the longitudinal shift, run from 35i to 1219 cm⁻¹, and number 69. The lowest one's kinetic energy is 60% Sr and 40% O, and the highest one's 56% O and 44% S. With the field that a long polar wave brings, the highest frequency in any direction is 1237 cm⁻¹.", "By site, the lowest vibration's kinetic energy is 60% Sr, 19% O2 and 15% O3."], "on_the_method": {"caveats": ["The static permittivity is too unsure to count as a result. A vibration at Γ is imaginary, at 35i cm⁻¹, so in PBEsol the crystal would distort, unless zero-point motion or heat holds it."]}}, "run_times": {"this_calculation": ["Our DFT code, PBEsol DFPT Γ-point phonons, permittivity and Born charges with their ground state (24 atoms, 36 k-points): 4.7 min on 16 vCPUs (AMD EPYC)."]}}